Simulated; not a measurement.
{"property": "binding of a point defect to a dislocation", "host": "GaAs", "host_structure": "zinc-blende", "dislocation": "90° Shockley partial", "burgers_vector": "1/6⟨112⟩, 2.31 Å long", "line": "⟨110⟩", "glide_plane": "{111}", "core": "Ga core", "form": "glide set, with the double-period reconstruction", "defect": "As in place of Ga", "series": ["Substitutes for Ga, and its vacancy, at the 90° Shockley partial (Ga core; double period) in GaAs, by defect", "As in place of Ga at the dislocations of GaAs, by dislocation"], "definition": "The defect's energy in the perfect crystal less that at its best place found at the core, each over the same cell without it, so that a positive value means attraction. The defect is defined by the atoms added and removed, and may take any shape. The main value has the Fermi level at the middle of each method's own gap, and on each side the charge that HSE06 makes stable there, among those found. The cores' own bands keep their filling.", "cell": "A periodic cell of 576 atoms, 16.0 Å long along the line, has two straight dislocations of opposite sign, joined by a ribbon of intrinsic stacking fault. Each lies 20 Å from the nearest other, and the cell was strained to cancel its mean stress, except along the line. The two cores are chemically unlike, and can carry opposite charges, which shifts each one's electrostatic potential. One dislocation takes the defect.", "method": "Plane-wave PAW DFT in our DFT code, at 0 K, with no vibrations or spin–orbit coupling. Every run has a cutoff of 330 eV (the middle of its fade, and below the program's default for many elements), with our DFT code's larger frozen core for As, and Gaussian smearing of 0.01 eV. r²SCAN relaxed the structures, at its own lattice. The values in HSE06 and a dielectric-dependent r²SCAN hybrid (8.6% exact exchange, which is 1/ε∞ in r²SCAN) are single points on those. Each supercell's energy follows our DFT code's search for lower electronic states, magnetic ones included. The reference is a perfect supercell of 576 atoms with the same length along the line. Forces are under 0.02 eV/Å, at the k-point (¼, ¼, ¼). Charged cells have Kumagai and Oba's correction, with r²SCAN's static permittivity (a mean of 13.7), and the two cells are aligned by the potential at the atoms farthest from the cores. A charge counts only where our own test finds its carriers bound to the defect, and not spread through the cell or along a core. A carrier that only a hybrid's own relaxation would trap is missed.", "search": "At the core the learned potential PET-MAD made 64 relaxations, from unlike sites and from random leaps. At each charge of the main search another learned potential relaxed 44 starts. DFT relaxed 18 structures: the lowest of those and some sites picked for their strain or bonding, and at other charges its own lowest and some with a bond opened. The perfect crystal was searched likewise, with 15 in DFT.", "known_errors": "This kind of calculation missed its small check against measurements. In Si, r²SCAN binds neutral O 44% and neutral B 90% more strongly than measured, and neutral Au 53% more weakly, though measurements average over sites. A weaker check of sites, mostly against images of nitride alloys, passed with 9 of 10: in eight cases in GaN, AlN and diamond (four from one experiment) r²SCAN puts the solute on the observed side of the core, as its size alone would, and in GaN it picks the dislocation that gathers more Al, but not the one that gathers more Mg. Binding energies in other hosts, and the charge levels, are unchecked. In 15 repeats, a cell with 1.8 times the atoms changed r²SCAN's binding by 0.025 eV (3%) on average, and by up to 0.08 eV (20%) for a charged dopant in GaAs. In 5, a longer line changed it by 0.016 eV (1%) on average. In 29 random cases, two searches from different seeds, one twice as wide and neither with exchanges of atoms, gave main values within 0.05 eV in 25. For a vacancy and an interstitial in SiC they differed by 0.6 and 0.7 eV (19 and 66%). In 6 cases the energy at some charge differed by over 0.1 eV, so the other charges and the levels are less sure. On 67 bindings in 14 semiconductors, r²SCAN in VASP differed by 0.024 eV (2%) on average, and at most by 0.18 eV (43%), for Cu in InP. That leaves out five in which VASP ended in another spin state, and those in which it gave no value. In 58 tests of r²SCAN, PBEsol and RPBE on small cells, these settings gave forces within 0.5% of those at 600 eV with the default cores.", "doubts": ["A charged defect's binding here includes the electrostatic potential of a charged line, which depends on the distance to the other core, and in a real crystal on its screening."], "charge": {"at_the_core": 2, "in_the_perfect_crystal": 1}, "binding_energy_eV": {"r²SCAN": 1.57, "HSE06": 1.7, "dielectric-dependent r²SCAN hybrid": 1.64}, "agreement": "All find attraction. They span 0.13 eV, or 8% of their mean size.", "by_charge": {"+3": {"r²SCAN at the core": "3 As + 1 Ga at 2.45–2.92 Å, 1.0 μB, but not stable while the clean core is neutral, so the core itself may hold these carriers", "r²SCAN in the perfect crystal": "not calculated"}, "+2": {"r²SCAN at the core": "3 As + 1 Ga at 2.46–2.90 Å, 0.0 μB", "r²SCAN in the perfect crystal": "4 As at 2.49 Å, 0.0 μB", "binding_eV": {"r²SCAN": 1.83, "HSE06": 1.88}}, "+1": {"r²SCAN at the core": "3 As + 1 Ga at 2.44–2.80 Å, 1.0 μB", "r²SCAN in the perfect crystal": "4 As at 2.55–2.56 Å, 1.0 μB", "binding_eV": {"r²SCAN": 1.46, "HSE06": 1.52}}, "0": {"r²SCAN at the core": "4 As at 2.54–2.82 Å, 0.0 μB, and metastable, as freeing carriers to a band gains 0.53 eV", "r²SCAN in the perfect crystal": "4 As at 2.60–2.61 Å, 0.0 μB"}, "−1": {"r²SCAN at the core": "not calculated", "r²SCAN in the perfect crystal": "3 As at 2.51–2.53 Å, 1.0 μB, and metastable, as freeing carriers to a band gains 0.60 eV"}, "−2": {"r²SCAN at the core": "not calculated", "r²SCAN in the perfect crystal": "4 As at 2.53–3.12 Å, 0.0 μB, and metastable, as freeing carriers to a band gains 1.17 eV"}}, "charge_levels": {"about": "Transitions between the charges that count, in eV above the perfect crystal's valence edge, so with no shallow, hydrogen-like ones. HSE06 has only the charges that r²SCAN makes stable in or near its gap, at the core or in the crystal. The core's are given only within the window in which the clean core stays neutral, as judged by the clean array's bands and by opening a bond to trap two carriers. Here it's narrowed by a deeper trap, which separate runs found by relaxing a guest's charged form without the guest.", "r²SCAN": {"crystal's_gap": 0.96, "in_the_perfect_crystal": {"+2/+1": 0.22, "+1/0": 0.61}, "window": [0.25, 0.82], "at_the_core": {"+2/+1": 0.59}, "binding_eV_with_the_Fermi_level_at_the_window's_ends": [1.8, 1.25]}, "HSE06": {"crystal's_gap": 1.36, "in_the_perfect_crystal": {"+2/+1": 0.5, "+1/0": 0.86}, "window": [0.48, 1.19], "at_the_core": {"+2/+1": 0.86}, "binding_eV_with_the_Fermi_level_at_the_window's_ends": [1.88, 1.19]}}, "by_place": {"about": "r²SCAN's binding at each unlike place that it relaxed, with the charge 0 there and in the perfect crystal. It leaves out 8 where the defect didn't hold that charge or the other dislocation changed, which may be lower.", "columns": ["x from the core's middle (Å)", "y", "the clean site's volume (% over the crystal's)", "nearest atoms", "binding (eV)"], "rows": [[-0.3, -2.7, 6.9, "4 As at 2.54–2.82 Å", 0.58], [9.2, -9.4, 0.1, "4 As at 2.57–2.62 Å", 0.03, "between the dislocations"]]}, "structures_in_r²SCAN": {"about": "Of the main states. Atoms are given in Å from the guest, with z along the line, and at the core y normal to {111}. The crystal's nearest neighbours are 2.45 Å apart. A Löwdin charge depends on its basis, and suits only a comparison of the two places.", "clean_core": {"period_ang": 8.02, "in_8.02_ang_of_line": {"rings_of_3_4_5_or_7_atoms": {"5": 4, "7": 8}, "atoms_without_their_four_usual_neighbours": {"Ga bonded to 3 As and 1 Ga": 4}}, "shortest_and_longest_bonds_ang": {"Ga–As": [2.4, 2.6], "Ga–Ga": [2.47, 2.47]}, "least_and_greatest_bond_angle_deg": [92, 136]}, "at_the_core": {"ang_from_the_core's_middle": 3.0, "side": "the extra half-plane's (compressed)", "clean_site's_Voronoi_volume_percent_over_the_crystal's": 2.7, "clean_site's_neighbours": {"As": 3, "Ga": 1}, "electron's_potential_energy_at_the_clean_site_over_the_far_atoms'_eV": 0.73, "nearest_atoms": "3 As + 1 Ga at 2.46–2.90 Å", "ang_off_its_site": 0.09, "host_atoms_that_moved_over_0.3_bonds": 0, "Lowdin_charge_e": 0.18, "moment_added_to_the_cell_muB": 0.0, "charge_correction_eV": 0.2, "atoms": ["As 0.00 0.00 0.00", "As -1.33 -0.97 1.83", "As -0.51 2.40 -0.20", "As -1.14 -0.94 -2.03", "Ga 2.57 0.03 1.34", "Ga 1.81 3.20 -0.31", "As 3.63 -0.96 -0.58", "Ga -0.18 -0.14 3.87", "Ga -0.75 -3.44 1.79", "Ga -1.62 3.16 1.87", "Ga -3.65 -0.13 1.81", "Ga -0.73 -3.44 -2.13", "As 2.86 2.40 1.73", "Ga -3.55 -0.12 -2.14", "As 0.63 -4.11 -0.18", "Ga -0.15 -0.16 -4.17", "As 2.10 -1.01 3.49", "Ga -1.62 3.13 -2.28", "As 2.90 2.35 -2.33"]}, "in_the_perfect_crystal": {"nearest_atoms": "4 As at 2.55–2.56 Å", "ang_off_its_site": 0.0, "host_atoms_that_moved_over_0.3_bonds": 0, "Lowdin_charge_e": 0.22, "moment_added_to_the_cell_muB": 1.0, "guest's_Hirshfeld_moment_muB": 0.07, "charge_correction_eV": 0.05, "atoms": ["As 0.00 0.00 0.00", "As 0.00 2.55 0.00", "As 1.21 -0.85 2.08", "As 1.21 -0.85 -2.08", "As -2.41 -0.85 0.00", "Ga -0.02 0.02 4.05", "Ga -0.02 0.02 -4.05", "Ga -1.18 3.29 -2.04", "Ga -1.18 3.29 2.04", "Ga 1.16 -3.32 2.00", "Ga 1.16 -3.32 -2.00", "Ga -2.31 -3.32 0.00", "Ga -3.50 0.02 2.04", "Ga -3.50 0.02 -2.04", "Ga 2.36 3.29 0.00", "Ga 3.52 0.02 -2.00", "Ga 3.52 0.02 2.00"]}}, "run_times": ["r²SCAN relaxation of the host alone in the dipole's cell, with a search for lower electronic states, in our DFT code (576 atoms): 49 s on one H100.", "a search of a defect's sites and shapes, with the learned potential PET-MAD, 2 runs (576 atoms): 198 to 300 s each on 16 vCPUs (AMD EPYC, Intel Xeon).", "r²SCAN relaxation of the defect in the dipole's cell, with a search for lower electronic states, in our DFT code, 18 runs (576 atoms): 47 to 206 s each on one H200.", "relaxations with a learned potential, and not DFT, 10 runs (576 atoms): 4 to 10 s each on one shared H100.", "HSE06 single point of the defect in the dipole's cell, with a search for lower electronic states, in our DFT code, 3 runs (576 atoms): 85 to 129 s each on one H200.", "HSE06 single point of the host alone in the dipole's cell, with a search for lower electronic states, in our DFT code (576 atoms): 87 s on one H200.", "r²SCAN relaxation of carriers that the clean core traps, in the dipole's cell, with a search for lower electronic states, in our DFT code, 2 runs (576 atoms): 49 to 93 s each on one H200.", "HSE06 single point of carriers that the clean core traps, in the dipole's cell, with a search for lower electronic states, in our DFT code (576 atoms): 87 s on one H200.", "dielectric-dependent r²SCAN hybrid single point of the defect in the dipole's cell, with a search for lower electronic states, in our DFT code (576 atoms): 113 s on one H200.", "dielectric-dependent r²SCAN hybrid single point of the host alone in the dipole's cell, with a search for lower electronic states, in our DFT code (576 atoms): 120 s on one H200.", "r²SCAN relaxation of the host alone in the perfect supercell, with a search for lower electronic states, in our DFT code (576 atoms): 41 s on one H100.", "r²SCAN relaxation of the defect in the perfect supercell, with a search for lower electronic states, in our DFT code, 7 runs (576 atoms): 49 to 116 s each on one H100.", "r²SCAN relaxation of the defect in the perfect supercell, with a search for lower electronic states, in our DFT code, 8 runs (576 atoms): 43 to 107 s each on one H200.", "HSE06 single point of the defect in the perfect supercell, with a search for lower electronic states, in our DFT code, 2 runs (576 atoms): 86 s each on one H200.", "HSE06 single point of the host alone in the perfect supercell, with a search for lower electronic states, in our DFT code (576 atoms): 87 s on one H200.", "HSE06 single point of the defect in the perfect supercell, with a search for lower electronic states, in our DFT code (576 atoms): 106 s on one H100.", "dielectric-dependent r²SCAN hybrid single point of the defect in the perfect supercell, with a search for lower electronic states, in our DFT code (576 atoms): 113 s on one H200.", "dielectric-dependent r²SCAN hybrid single point of the host alone in the perfect supercell, with a search for lower electronic states, in our DFT code (576 atoms): 114 s on one H200."]}